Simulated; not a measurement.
{"formula": "NiMnI4", "space_group": "R-3m", "property": "magnetic ground state among collinear orders", "method": {"name": "r²SCAN+U+rVV10 (U = 2.4 eV on Ni and 1.7 eV on Mn)", "program": "dft", "known_error": "On oxides and halides with a U in our tests, it told rightly whether a magnet has a net moment or is an antiferromagnet in 158 of 184, missed measured ordered moments by 0.3 μB on average, and gave an order to 10 of 11 that really have none. Its competing phases and elements may have used any of our builds. Put on one zero, their energies agreed within 0.13 meV per atom in nine of ten, but about one magnetic run in fifty ended in another state."}, "notes": ["The moments are spins alone, and a site's is that within a sphere whose radius is about 0.4 of its atom's shortest bond.", "A label such as I1 counts that element's sites, in the structure's order.", "The values with spin–orbit coupling rest on a further run, with no atom moved and the spins started along c. All the others leave it out.", "In our tests on five chlorides and bromides, the gap in r²SCAN with a U was up to 1.5 eV too narrow.", "With spin–orbit coupling a gap in r²SCAN+U+rVV10 is usually too narrow, so it needn't be nearer the real one than the gap without."], "caution": "Some of these results are doubtful; see the notes after them.", "values": {"magnetic_order": "ferrimagnetic", "kind_of_order_is_decided_in_this_method": true, "net_moment_μB_per_formula_unit": 3.0, "magnetisation_T": 0.18, "site_moments_μB": {"Ni": -1.53, "Mn": 4.61, "I1": 0.06, "I2": -0.15}, "with_spin_orbit": {"sizes_of_spin_moments_μB": {"Ni": 1.53, "Mn": 4.6, "I": 0.11}, "net_spin_moment_μB_per_formula_unit": 3.01}, "without_it_on_the_same_k_points": {"sizes_of_spin_moments_μB": {"Ni": 1.53, "Mn": 4.61, "I": 0.11}, "net_spin_moment_μB_per_formula_unit": 3.0}, "list_of_orders": [{"order": "the ground state's order (spins opposed in none of the Ni–Ni pairs at 4.04 Å, none at 6.99 Å and all of the Mn–Ni pairs at 7.17 Å)", "energy_meV_per_magnetic_atom": -2.8}, {"order": "spins opposed in none of the Ni–Ni pairs at 4.04 Å, none at 6.99 Å and half of the Mn–Ni pairs at 7.17 Å", "energy_meV_per_magnetic_atom": -1.5}, {"order": "parallel spins", "energy_meV_per_magnetic_atom": 0}]}, "structure": {"cell": {"a": 4.037, "c": 40.58}, "sites": [["Ni", "3a", 0, 0, 0], ["Mn", "3b", 0, 0, 0.5], ["I", "6c", 0, 0, 0.2088], ["I", "6c", 0, 0, 0.3709]], "relaxed_in": "r²SCAN+U+rVV10 (U = 2.4 eV on Ni and 1.7 eV on Mn)", "starting_structure": "a calculated one, made by putting other elements into a structure from the Materials Project or the Crystallography Open Database and relaxing it with the learned potential PET-OMat"}, "ground_state": {"method": "r²SCAN+U+rVV10", "program": "dft", "energy_above_hull_meV_per_atom": 9}, "notes_on_the_results": {"notes": ["By their coarse meshes of k-points, the list's energies can be several meV off.", "Spins are parallel out to 6.99 Å, and opposed in all of the Mn–Ni pairs at 7.15 Å and in none of the Mn–Mn pairs at 8.07 Å.", "This is the lowest state found from seven collinear starts. The list's distances and energies, per Ni or Mn atom, are from rougher runs with fewer k-points, on the structure relaxed from parallel spins. With the two compared states relaxed and with the full k-points, this state lies 3.0 meV per Ni or Mn atom below parallel spins. The list leaves out further states, from +4.5 up."]}}